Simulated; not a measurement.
{"fragment": "Al(CH3)2Cl", "formula": "AlC2H6Cl", "covered_by": "Me-amd*, 4 in the cell, or 2.2 a nm²", "abbreviations": {"Me-amd": "N,N'-dimethylacetamidinate, C4H9N2"}, "face": "θ-CuAl₂(001)", "about": "Part of a network of reactions for the thermal atomic layer deposition of CuAl2 on itself. The slab was cut from the crystal at rev-vdW-DF2's lattice (a = 6.044, c = 4.870 Å), and is 7.1 Å thick, with its lowest 55% of atoms held and Al outermost. In rev-vdW-DF2 it had the lowest surface energy of 29 endings of 9 low-index faces that aren't polar, each in its smallest cell, at chemical potentials midway between those of the film's equilibria with its two neighbouring solids. In rev-vdW-DF2's tests of this slab with Cl, CO and an adatom, a finer k-mesh than the energies' moved an energy of adsorption by up to 0.07 eV (5.8%), a wider cell (where the site was the same) by 0.02 eV (1.8%), and more held layers by 0.10 eV (8.0%), where the percentages are of those energies' mean size. The film is taken to be this form of the crystal, though it may grow in another, or be amorphous.", "method": "Plane-wave PAW DFT in our DFT code. rev-vdW-DF2 made the structures and vibrations, from starts that learned potentials proposed, and r²SCAN+rVV10, optB88-vdW and RPBE are single points on those structures. optB88-vdW is close kin to rev-vdW-DF2, so their agreement shows little. RPBE has no dispersion, so it binds large fragments too weakly, to the slab and to each other. A star marks what is adsorbed. Energies are electronic, with no zero-point energy unless they say so. PET-MAD ran with D3 dispersion. The slab is Al80Cu30, with its lowest 60 atoms held, in a cell of 1.83 nm² by 27.5 Å, with a dipole correction. Its k-mesh is 2×2 shifted for structures and 3×3 for energies, which are extrapolated from a Gaussian smearing of 0.2 eV. Each energy had a search for lower electronic states. rev-vdW-DF2's also tested for a magnet, and the other methods have spin only where it found one. In a bond or a structure the slab's atoms are marked (s) and the layer's (l), and z is from the slab's highest atom under the layer alone. Atoms count as bonded within 1.22 times the sum of their covalent radii plus 0.1 Å, and hollows of different stacking aren't told apart. Wavenumbers are with the slab held still, so by the reduced mass the stretch of a bond to one of its atoms is too low, by up to about half where that atom is much the lighter. The layer is held still too, so the stretch of a heavy atom's bond to one of its light atoms can be several times too low. The layer's copies are spectators, and whatever the equation names is added to them. Every structure has that same count, which stay whole on the slab but are arranged anew, and its energy is taken against the layer alone, as its own search arranged it, which needn't be the lowest way. What is added can squeeze the spectators into the rest of a small cell, which can cost more than on a wide face at this coverage. Only a metal atom that is added, bare or in a complex, may bond to spectators, and not if one of its ligands is their like. Any other bond to one counts as another species, and so as another step. Whether such a layer would form, or last at a process's temperature, isn't tested here.", "the_layer_alone_in_rev-vdW-DF2": {"copies_by_their_bonds": {"N to 1 Al (×2)": 4}}, "known_errors": ["Against 9 binding energies of H, O and small molecules on Ru, Rh and Ir, derived from measurements, the mean absolute error was 0.33 eV (29% of the mean size) in rev-vdW-DF2, 0.49 (43%) in r²SCAN+rVV10, 0.33 (29%) in optB88-vdW and 0.29 (25%) in RPBE. In rev-vdW-DF2, all of them were too strong. RPBE's error is mostly that of NH₃ and two alkanes, which it binds too weakly or not at all. In rev-vdW-DF2, 7 differences between them of over 0.2 eV (0.61 on average) were 25% off, and 100% had the right sign. So rev-vdW-DF2 missed our pass mark (0.2 eV and 25%, with differences under 50% off and 85% right in sign). Trends between faces are barely tested. No measured case had a halogen, a precursor or a large ligand, or was on Mo or a compound.", "In all 26 whole reactions that were checked against tabulated enthalpies (of metal halides, carbonyls and RuO₄), all four methods put the way from the gaseous precursor to the film too far uphill, by a mean 1.6 to 1.9 eV a molecule (47% to 57% of the mean size). Their spread doesn't show this error, and how it's shared among the steps is unknown.", "That check is of clean faces. Among spectators only two values were checked, water's binding among O on Ru and CO's barrier to burning among O on Rh (with 0.44 of a layer, against the measured 0.5), and the mean absolute error was 0.18 eV (20% of the mean size) in rev-vdW-DF2, 0.33 (37%) in r²SCAN+rVV10, 0.18 (21%) in optB88-vdW and 0.27 (30%) in RPBE. These are too few for a pass.", "A lower arrangement may exist. A fragment that is no step's reactant has seldom had such a start.", "Of 161 random states and tops on covered faces, a search twice as long from another seed found one lower by over 0.1 eV for 29 (18%), by 1.12 eV at most, and only a higher one for 25. It found one for 1 of the 2 that had none.", "In 14 random cases with no spin in the narrower cells, VASP's r²SCAN+rVV10 gave the saddles' heights over their two ends within 0.008 eV of this program's on average (1.0% of their mean size), and 0.04 eV at worst."], "search": "The learned potential PET-MAD relaxed 56 starts, and then 32 changes to the lowest. The starts brought the free molecule down onto the layer or into a hole in it, or took its poses from the clean face, so a lower form may lie behind a barrier. Another learned potential relaxed the lowest again. DFT relaxed 4 of the proposed structures.", "reaction": "Al(CH3)2Cl(g) → Al(CH3)2Cl*", "its_energy_eV": {"covered": {"rev-vdW-DF2": -1.52, "r²SCAN+rVV10": -1.69, "optB88-vdW": -1.68, "RPBE": 0.04, "range": "1.73 eV, 140% of their mean size (0.17 eV without RPBE)", "signs": "differ, but only by RPBE's"}, "clean": {"rev-vdW-DF2": -1.33, "r²SCAN+rVV10": -1.44, "optB88-vdW": -1.39, "RPBE": -0.57}}, "rise_from_the_clean_face_eV": {"rev-vdW-DF2": -0.19, "r²SCAN+rVV10": -0.25, "optB88-vdW": -0.29, "RPBE": 0.61, "range": "0.90 eV, 269% of their mean size (0.10 eV without RPBE)", "signs": "differ, but only by RPBE's"}, "entrance": "PET-MAD pressed the molecule through the layer onto the slab and lifted it off in several ways, and DFT relaxed only the highest point of the lowest one or two, with the height of its centre held and springs that keep its bonds from stretching far, which can raise it. A point whose layer then moved by over 0.8 Å is passed over, so the easiest way in may be lower. It lay 5.2 Å from the slab, and at 0.08 eV against the free molecule in rev-vdW-DF2. So no clear barrier over the gas was seen, but the potential may hide one further in. The layer moved by up to 0.5 Å in that relaxation, so a point further in may lie higher.", "in_rev-vdW-DF2": {"bonded": "Al to 2 Al; Cl to 1 Al", "bonded_on_the_clean_face": "Al to 2 Al; Cl to 1 Al", "bonds_to_the_slab_Å": {"Al1–Al(s)": [2.75, 2.92], "Cl10–Al(s)": [2.51]}, "own_bonds_Å": {"Al1–C2": 2.0, "Al1–C6": 1.99, "Al1–Cl10": 2.3}, "bader_charge_e": -0.54, "bader_charges_e": {"Al1": 1.82, "C2": -0.66, "C6": -0.69, "Cl10": -0.88}, "work_function_eV": {"the_layer_alone": 2.27, "with_it": 2.58}, "wavenumbers_cm-1": "63 83 94 107 111 125 143 151 180 207 239 322 552 577 612 634 664 710 1137 1151 1383 1397 1402 1408 2895 2925 2975 2996 2998 3021", "to_the_nearest_spectators_Å": ["H7–H(l) 2.18", "Cl10–H(l) 2.54", "Al1–H(l) 3.24"], "structure_Å": "Al1 0.00 0.00 2.07; C2 -1.57 0.30 3.27; H3 -1.80 -0.62 3.83; H4 -1.25 1.06 4.01; H5 -2.48 0.66 2.78; C6 1.20 -1.38 2.84; H7 0.70 -2.36 2.72; H8 2.20 -1.47 2.40; H9 1.31 -1.18 3.93; Cl10 1.13 2.00 2.22; Al(s) -1.18 0.32 -0.39; Al(s) 1.41 -0.54 -0.43; Al(s) 1.06 2.69 -0.19; H(l) 1.80 -4.05 3.54; H(l) 0.53 4.30 3.12; H(l) -2.61 -1.90 1.80"}, "notes": ["Some of the clean face's values are from a cell of another width."], "run_times": ["a search for a fragment's layers with the learned potential PET-MAD (230 atoms): 6,052 s on 16 vCPUs (AMD EPYC).", "anneals by molecular dynamics, and relaxations with a learned potential, and not DFT (170 atoms): 183 s on one shared H100.", "relaxations with a learned potential, and not DFT, 2 runs (170 to 180 atoms): 3 s each on one shared H100.", "rev-vdW-DF2 relaxation of a slab in our DFT code, 9 runs (170 to 180 atoms): 208 to 632 s each on 16 vCPUs (AMD EPYC, Intel Xeon).", "rev-vdW-DF2 single point on a slab in our DFT code, with a search for lower electronic states, 7 runs (170 to 180 atoms): 46 to 487 s each on 16 vCPUs (AMD EPYC, Intel Xeon).", "a search for a fragment's poses with the learned potential PET-MAD (120 atoms): 1,114 s on 16 vCPUs (AMD EPYC).", "a search for a fragment's poses among spectators with the learned potential PET-MAD (180 atoms): 1,867 s on 16 vCPUs (AMD EPYC).", "r²SCAN+rVV10 single point on a slab in our DFT code, with a search for lower electronic states, 5 runs (170 to 180 atoms): 244 to 672 s each on 16 vCPUs (AMD EPYC, Intel Xeon).", "optB88-vdW single point on a slab in our DFT code, with a search for lower electronic states, 5 runs (170 to 180 atoms): 87 to 165 s each on 16 vCPUs (AMD EPYC, Intel Xeon).", "RPBE single point on a slab in our DFT code, with a search for lower electronic states, 5 runs (170 to 180 atoms): 63 to 133 s each on 16 vCPUs (AMD EPYC, Intel Xeon).", "rev-vdW-DF2 force constants of an adsorbate by finite differences in our DFT code, 2 runs (180 atoms): 2,267 to 3,320 s each on 16 vCPUs (Intel Xeon).", "rev-vdW-DF2 relaxation with a molecule's height held in our DFT code, with the learned potential PET-MAD choosing the steps, 2 runs (180 atoms): 235 to 308 s each on 16 vCPUs (AMD EPYC, Intel Xeon).", "a run of our DFT code that needed more memory (180 atoms): 221 s on 16 vCPUs (AMD EPYC).", "rev-vdW-DF2 single point on a slab in our DFT code, with a search for lower electronic states (180 atoms): 150 s on 32 vCPUs (AMD EPYC)."]}